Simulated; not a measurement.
{"formula": "CuScF5", "space_group": "C2/c", "property": "phonon spectrum", "method": {"name": "harmonic phonons by finite displacements in r²SCAN", "program": "The DFT code for the forces and phonopy 4.13 for the interpolation, with our own scripts for the force constants and sums", "known_error": "In our tests of r²SCAN on magnetic insulators, mostly with a U, the highest optical frequency at Γ, without any longitudinal shift, was typically 1% from the measured one and at worst 35% (17 crystals), and the entropy, which lacks the spins' part, up to 22% too low (4)."}, "notes": ["The force constants are from frozen waves at 6 distinct wavevectors, on a superlattice that is at least 10 Å across.", "The LO–TO splitting is from Born charges and ε∞ found by perturbation theory with PBEsol+U, on the crystal as relaxed in PBEsol+U, with a U of 7 eV on Cu, so the longitudinal modes and the highest frequency are less sure than the rest.", "The optical frequencies at Γ are without the shift of the longitudinal modes.", "The sums over the modes are given whether or not the crystal survives to each temperature, and leave out anharmonicity, thermal expansion and the spins' part.", "An instability between the calculated wavevectors could be missed, as could a weak one to a uniform strain.", "The Debye temperature is that of a Debye spectrum with the same mean frequency, and can lie far from the usual one, which rests on the sound waves.", "The dispersion's lines are in the reciprocal axes of the conventional cell, and run from Γ up to the wave that doubles the primitive cell. A point with * is interpolated, which is least sure for the lowest branches, and can make a real mode imaginary. At ζ = 0 the longitudinal modes have their shift for that direction.", "Wavevectors q are in the reciprocal axes of the conventional cell.", "The remaining notes are on the crystal's structure and ground state.", "r²SCAN can choose the wrong magnetic order, or give one to a crystal that really has none."], "caution": "The crystal's structure or ground state is in some doubt; see the notes after the results.", "structure": {"cell": {"a": 8.229, "b": 6.948, "c": 6.753, "beta": 111.52}, "sites": [["Cu", "4a", 0, 0, 0], ["Sc", "4e", 0, 0.445, 0.25], ["F", "4e", 0, 0.1321, 0.25], ["F", "8f", 0.015, 0.3335, 0.9582], ["F", "8f", 0.2394, 0.0494, 0.6353]], "relaxed_in": "r²SCAN", "starting_structure": "a calculated one from the Alexandria database"}, "values": {"has_imaginary_modes": false, "highest_frequency_cm-1": 707, "optical_frequencies_at_gamma_cm-1": [45, 78, 90, 102, 114, 130, 138, 158, 167, 179, 187, 201, 216, 216, 218, 242, 244, 249, 255, 256, 274, 291, 293, 296, 353, 356, 357, 368, 383, 385, 391, 441, 465, 476, 533, 543, 582, 593, 599], "highest_longitudinal_frequency_at_gamma_cm-1": 707, "frequencies_at_zone_boundary_cm-1": {"q = (1/2, 1/2, 0)": [43, 73, 85, 89, 107, 109, 116, 136, 143, 147, 150, 156, 165, 167, 187, 200, 205, 216, 218, 223, 234, 265, 284, 286, 289, 298, 324, 337, 339, 359, 372, 387, 424, 433, 436, 457, 501, 538, 543, 588, 615, 634], "q = (0, 0, 1/2)": [63, 63, 87, 87, 93, 93, 106, 106, 135, 135, 149, 149, 181, 181, 194, 194, 218, 218, 234, 234, 259, 259, 267, 267, 316, 316, 338, 338, 349, 349, 371, 371, 426, 426, 460, 460, 495, 495, 597, 597, 605, 605], "q = (1/2, 1/2, 1/2)": [65, 80, 86, 96, 101, 111, 112, 119, 128, 138, 155, 160, 174, 183, 190, 198, 209, 221, 232, 235, 242, 253, 267, 274, 296, 300, 343, 351, 362, 364, 371, 385, 413, 426, 453, 454, 489, 508, 573, 594, 596, 616], "q = (1, 0, 0)": [73, 77, 78, 84, 94, 112, 128, 128, 134, 136, 162, 163, 176, 181, 185, 209, 215, 227, 227, 238, 245, 251, 252, 265, 282, 287, 319, 350, 354, 368, 384, 388, 395, 430, 465, 472, 489, 534, 542, 589, 596, 605], "q = (1, 0, 1/2)": [96, 96, 110, 110, 125, 125, 131, 131, 142, 142, 162, 162, 166, 166, 185, 185, 212, 212, 225, 225, 236, 236, 245, 245, 317, 317, 341, 341, 369, 369, 378, 378, 426, 426, 443, 443, 508, 508, 567, 567, 614, 614]}, "dispersion_cm-1": {"(ζ, 0, 0)": {"ζ = 0": [0, 0, 0, 45, 78, 90, 102, 114, 132, 138, 159, 167, 179, 187, 201, 216, 217, 218, 242, 244, 252, 255, 274, 277, 291, 293, 296, 353, 356, 357, 368, 385, 391, 391, 441, 465, 476, 534, 582, 593, 599, 707], "ζ = 1/2*": [50, 53, 54, 85, 95, 107, 115, 137, 142, 144, 149, 159, 165, 171, 190, 203, 210, 211, 230, 239, 255, 264, 274, 275, 276, 307, 339, 353, 355, 356, 373, 377, 389, 395, 447, 458, 522, 534, 543, 581, 598, 672], "ζ = 1": [73, 77, 78, 84, 94, 112, 128, 128, 134, 136, 162, 163, 176, 181, 185, 209, 215, 227, 227, 238, 245, 251, 252, 265, 282, 287, 319, 350, 354, 368, 384, 388, 395, 430, 465, 472, 489, 534, 542, 589, 596, 605]}, "(0, ζ, 0)": {"ζ = 0": [0, 0, 0, 45, 78, 90, 104, 114, 130, 158, 160, 167, 179, 198, 201, 216, 217, 218, 244, 249, 249, 255, 256, 274, 291, 293, 296, 353, 356, 357, 368, 383, 385, 441, 465, 467, 533, 533, 543, 582, 593, 610], "ζ = 1/2*": [56, 67, 82, 96, 96, 106, 113, 119, 135, 146, 150, 153, 167, 184, 197, 207, 209, 223, 234, 239, 241, 251, 253, 274, 289, 290, 306, 326, 339, 358, 392, 410, 432, 442, 444, 457, 513, 540, 546, 581, 589, 611], "ζ = 1": [73, 77, 78, 84, 94, 112, 128, 128, 134, 136, 162, 163, 176, 181, 185, 209, 215, 227, 227, 238, 245, 251, 252, 265, 282, 287, 319, 350, 354, 368, 384, 388, 395, 430, 465, 472, 489, 534, 542, 589, 596, 605]}, "(0, 0, ζ)": {"ζ = 0": [0, 0, 0, 45, 78, 90, 102, 114, 130, 138, 165, 167, 179, 187, 209, 217, 218, 220, 242, 244, 250, 255, 274, 281, 291, 293, 296, 356, 357, 368, 381, 385, 391, 441, 453, 465, 476, 538, 582, 593, 599, 615], "ζ = 1/4*": [42, 52, 55, 78, 78, 95, 109, 110, 127, 138, 146, 167, 183, 185, 188, 206, 211, 219, 231, 240, 257, 266, 272, 297, 302, 304, 315, 316, 362, 368, 373, 378, 408, 437, 455, 466, 477, 521, 590, 595, 600, 612], "ζ = 1/2": [63, 63, 87, 87, 93, 93, 106, 106, 135, 135, 149, 149, 181, 181, 194, 194, 218, 218, 234, 234, 259, 259, 267, 267, 316, 316, 338, 338, 349, 349, 371, 371, 426, 426, 460, 460, 495, 495, 597, 597, 605, 605]}}, "density_of_states": {"bin_width_cm-1": 40, "percent_of_modes": [0, 5, 11, 11, 9, 11, 9, 6, 7, 7, 4, 5, 3, 3, 5, 3, 0, 0]}, "mean_frequency_cm-1": 283, "mean_frequency_by_element_cm-1": {"Cu": 217, "Sc": 301, "F": 293}, "debye_temperature_of_the_mean_frequency_K": 543, "widest_gap_cm-1": 0, "zero_point_energy_meV_per_atom": 52.7, "vibrational_free_energy_meV_per_atom": {"50 K": 52, "100 K": 50, "200 K": 39, "298 K": 18, "600 K": -83, "1000 K": -275}, "vibrational_entropy_J_per_K_mol_atoms": {"50 K": 1.8, "100 K": 6.5, "200 K": 16.1, "298 K": 23.8, "600 K": 39.6, "1000 K": 52.0}, "isochoric_heat_capacity_J_per_K_mol_atoms": {"50 K": 3.9, "100 K": 10.1, "200 K": 17.6, "298 K": 20.9, "600 K": 23.8, "1000 K": 24.5}, "isochoric_specific_heat_at_298_K_J_per_g_K": 0.717, "mean_on_site_force_constant_N_per_m": {"Cu": 250, "Sc": 287, "F": 126}, "rms_displacement_along_one_axis_at_298_K_Å": {"Cu": 0.089, "Sc": 0.076, "F": 0.122}, "rms_displacement_along_one_axis_at_0_K_Å": {"Cu": 0.043, "Sc": 0.041, "F": 0.066}, "rms_displacement_by_axis_at_298_K_Å": {"Cu": {"a": 0.076, "b": 0.106, "c": 0.087}, "Sc": {"a": 0.072, "b": 0.083, "c": 0.077}, "F": {"a": 0.125, "b": 0.123, "c": 0.119}}}, "ground_state": {"method": "r²SCAN", "program": "dft", "energy_above_hull_meV_per_atom": 33, "magnetic_order": "antiferromagnetic"}, "notes_on_the_results": {"notes": ["The zone's boundary is listed only where a wave doubles the cell. The softest mode there has 99% of its kinetic energy on F. F moves furthest.", "The spectrum has no gap wider than 6 cm⁻¹.", "The forces are those of its calculated antiferromagnetic order at 0 K.", "The remaining notes are on the crystal's structure and ground state.", "Without a U, the gap in r²SCAN of a compound with moments on an open d shell can be several times too narrow."]}, "run_times": {"this_property": ["r²SCAN single point, 107 runs (spin-polarised): from 16 s (14 atoms, 144 k-points) to 83 s (28 atoms, 72 k-points) on 16 vCPUs, summing to 68 min.", "PBEsol+U single point, 4 runs (14 atoms, spin-polarised): from 7 s (32 k-points, light settings) to 13 s (60 k-points) on 4 vCPUs, summing to 39 s.", "PBEsol+U single point (14 atoms, 243 k-points, spin-polarised): 19 s on 16 vCPUs (AMD EPYC).", "PBEsol+U search for the lowest filling of the orbitals, 2 runs (14 atoms, 18 k-points, spin-polarised, light settings): 8 to 17 s each on 4 vCPUs.", "PBEsol+U relaxation (14 atoms, 60 k-points, spin-polarised, 6 steps): 13 s on 16 vCPUs (AMD EPYC).", "PBEsol+U single point with band energies, 2 runs (14 atoms, 243 k-points, spin-polarised): 21 s (bands at 209 k-points) and 23 s (bands at 87 k-points) on 16 vCPUs (AMD EPYC).", "PBEsol+U DFPT permittivity and Born charges with their ground state (14 atoms, 60 k-points, further k-points of its own for the field's response, spin-polarised): 34 s on 16 vCPUs (AMD EPYC).", "phonopy, phonon spectrum and thermal properties from given force constants (14 atoms): 5 s on 4 vCPUs (AMD EPYC).", "phonopy, phonon density of states from given force constants (14 atoms): 2 s on 4 vCPUs (AMD EPYC).", "phonopy, phonon dispersion from given force constants (14 atoms): 1 s on 4 vCPUs (AMD EPYC).", "Together these used 19 vCPU-hours."]}}